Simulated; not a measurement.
{"formula": "K5La4Si4O16F", "space_group": "I-4", "property": "electronic permittivity and Born charges", "method": {"name": "HSE06 perturbation theory, with the ions held, on the structure from r²SCAN", "program": "dft", "known_error": "In our tests of HSE06 on 19 crystals without moments, the electronic permittivity was typically 2% from the measured one, and at worst 35% too low."}, "notes": ["The indices and the reflectance, at normal incidence, hold well below the gap and above the vibrations, and the polarisability is by Clausius and Mossotti's relation. A single permittivity is a mean over directions, and the single index and the reflectance follow from the mean electronic permittivity. The principal indices are listed lowest first, and the birefringence is their spread.", "Tensors have x along a and y in the plane of a and b, and a Born tensor is that of the atom at its site's listed position, with a row for each direction of the field. An element's sites are numbered in the structure's order.", "The structure's stability wasn't tested in HSE06.", "The remaining notes are on the crystal's structure and ground state.", "The gap in r²SCAN is typically 20 to 30% too narrow, by our tests."], "structure": {"cell": {"a": 12.515, "c": 5.537}, "sites": [["K", "2a", 0, 0, 0], ["K", "8g", 0.0928, 0.3971, 0.4996], ["La", "8g", 0.1179, 0.8147, 0.5141], ["Si", "8g", 0.1035, 0.2456, 0.0078], ["O", "8g", 0.0364, 0.2062, 0.245], ["O", "8g", 0.0494, 0.199, 0.7608], ["O", "8g", 0.1149, 0.3758, 0.9963], ["O", "8g", 0.1995, 0.7752, 0.9549], ["F", "2b", 0, 0, 0.5]], "relaxed_in": "r²SCAN", "starting_structure": "a calculated one from the Materials Project"}, "values": {"electronic_permittivity": 2.98, "refractive_index": 1.73, "principal_refractive_indices": [1.726, 1.726, 1.729], "birefringence": 0.003, "reflectance_below_the_gap": 0.071, "electronic_polarisability_Å3_per_formula_unit": 41.2, "electronic_permittivity_tensor": [[2.98, 0, 0], [0, 2.98, 0], [0, 0, 2.99]], "born_charges_e": [{"site": "K1", "mean": 1.2, "tensor": [[1.19, 0.02, 0], [-0.02, 1.19, 0], [0, 0, 1.21]]}, {"site": "K2", "mean": 1.21, "tensor": [[1.25, 0.03, 0.01], [0.06, 1.24, -0.01], [0.02, -0.01, 1.14]]}, {"site": "La", "mean": 3.97, "tensor": [[4.34, -0.08, 0.17], [-0.07, 3.78, -0.01], [0.04, 0.01, 3.79]]}, {"site": "Si", "mean": 2.94, "tensor": [[2.76, 0.46, 0.02], [0.37, 2.69, -0.01], [0.11, -0.05, 3.38]]}, {"site": "O1", "mean": -2.09, "tensor": [[-2.43, -0.09, 0.57], [-0.08, -1.42, 0.38], [0.54, 0.41, -2.43]]}, {"site": "O2", "mean": -2.09, "tensor": [[-2.29, -0.09, -0.38], [-0.06, -1.45, -0.43], [-0.42, -0.46, -2.53]]}, {"site": "O3", "mean": -1.9, "tensor": [[-2.07, -0.22, 0.02], [-0.21, -2.18, 0.03], [0.01, 0.07, -1.44]]}, {"site": "O4", "mean": -1.99, "tensor": [[-1.88, 0.16, -0.26], [0.13, -2.13, 0], [-0.28, 0, -1.96]]}, {"site": "F", "mean": -1.43, "tensor": [[-1.64, -0.05, 0], [0.05, -1.64, 0], [0, 0, -1.0]]}]}, "ground_state": {"method": "r²SCAN", "program": "dft", "energy_above_hull_meV_per_atom": 0, "magnetic_order": "none"}, "run_times": {"this_property": ["HSE06 single point (30 atoms, 3×3×3 k-mesh): 37 s on 16 vCPUs (AMD EPYC).", "HSE06 DFPT permittivity and Born charges with their ground state (30 atoms, 3×3×3 k-mesh, further k-points of its own for the field's response): 78 s on 32 vCPUs (AMD EPYC).", "Together these used 51 vCPU-minutes."]}}